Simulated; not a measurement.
{"formula": "Rh2Zn", "space_group": "C2/m", "property": "electric field gradients and quadrupole couplings", "method": {"name": "r²SCAN", "program": "dft", "known_error": "In our tests on 74 crystals, 83 quadrupole couplings of various elements lay typically 10% from the measured ones, and within 25% four times in five, though small ones can be far off."}, "notes": ["The gradients are for atoms at rest. Vzz is the tensor's principal value of largest size. A coupling is the size of eQVzz/h, for the isotope's tabulated quadrupole moment Q (Stone, IAEA, INDC(NDS)-0833, 2021). A site's number counts its element's sites in the structure's order."], "caution": "Some of these results are doubtful; see the notes after them.", "structure": {"cell": {"a": 9.724, "b": 2.728, "c": 6.399, "beta": 105.76}, "sites": [["Rh", "4i", 0.1392, 0, 0.0195], ["Rh", "4i", 0.1938, 0, 0.635], ["Zn", "4i", 0.4712, 0, 0.6961]], "relaxed_in": "r²SCAN", "starting_structure": "a calculated one from the Alexandria database"}, "values": {"sites": {"Rh1": {"Vzz_1e21_V_per_m2": -2.98, "asymmetry": 0.14}, "Rh2": {"Vzz_1e21_V_per_m2": -7.72, "asymmetry": 0.02}, "Zn": {"Vzz_1e21_V_per_m2": -2.78, "asymmetry": 0.76, "Vzz_axis": "at 32° to its shortest bond (to Rh)", "isotope": "67Zn", "quadrupole_coupling_size_MHz": 8.21, "highest_NQR_line_MHz": 2.26}}}, "ground_state": {"method": "r²SCAN", "program": "dft", "energy_above_hull_meV_per_atom": 75, "magnetic_order": "none"}, "notes_on_the_results": {"notes": ["At Rh1 and Rh2, a coarser mesh of k-points may change the gradient by up to a quarter, or by 0.04 × 10²¹ V/m² where it is small."]}, "run_times": {"this_property": ["r²SCAN single point with electric field gradients, 2 runs (6 atoms): 17 s (5,400 k-points) and 18 s (2,450 k-points) on 16 vCPUs."]}}